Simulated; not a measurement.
{"formula": "LiBaGaF6", "space_group": "P312", "property": "Bader charges", "method": {"name": "r²SCAN, with Bader's analysis of the density", "program": "our DFT code", "known_error": "In our tests on over 100 crystals, our DFT code's and VASP's mean charges of an element differed by 0.01 e in the median, and by about 0.3 e at most, in perchlorates, where our DFT code's match a calculation with all the electrons."}, "notes": ["A Bader charge is not an oxidation state: in a salt it's usually smaller, and in an alloy it also counts how the atoms share the space.", "Our own script averages the atoms' charges, and gives any maximum of the density on a bond between two like atoms of a non-metal or metalloid to those atoms.", "The remaining notes are on the crystal's structure and ground state.", "The gap of a halide in r²SCAN is typically 25 to 35% too narrow, by our tests."], "values": {"mean_charges_e": {"Li": 0.92, "Ba": 1.77, "Ga": 2.19, "F": -0.81}, "mean_basin_volumes_Å3": {"Li": 2.9, "Ba": 25.8, "Ga": 6.5, "F": 15.6}}, "structure": {"cell": {"a": 5.213, "c": 5.545}, "sites": [["Li", "1a", 0, 0, 0], ["Ba", "1d", "1/3", "2/3", 0.5], ["Ga", "1e", "2/3", "1/3", 0], ["F", "6l", 0.3516, 0.0578, 0.8028]], "relaxed_in": "r²SCAN", "starting_structure": "a calculated one from the Alexandria database"}, "ground_state": {"method": "r²SCAN", "program": "our DFT code", "energy_above_hull_meV_per_atom": 14, "magnetic_order": "none"}, "run_times": {"this_property": ["Our DFT code, r²SCAN single point with Bader charges (9 atoms, 7×7×7 k-mesh): 22 s on 4 vCPUs (Intel Xeon)."]}}